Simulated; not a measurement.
{"step": "CH3CH2OH* + Cl* → CH3CH2O* + HCl*", "covered_by": "Cl*, 8 in the cell, or 7.8 a nm²", "face": "Ir(111)", "about": "Part of a network of reactions for the thermal atomic layer deposition of Ir on itself. The slab was cut from the crystal at rev-vdW-DF2's lattice (a = 3.859 Å), and is 11.1 Å thick, with its lowest 67% of atoms held. In rev-vdW-DF2's tests of this slab with Cl, CO and an adatom, a finer k-mesh than the energies' moved an energy of adsorption by up to 0.02 eV (1.0%), a wider cell (where the site was the same) by 0.05 eV (2.3%), and more held layers by 0.06 eV (2.9%), where the percentages are of those energies' mean size.", "method": "Plane-wave PAW DFT in our DFT code. rev-vdW-DF2 made the structures and vibrations, from starts that learned potentials proposed, and r²SCAN+rVV10, optB88-vdW and RPBE are single points on those structures. optB88-vdW is close kin to rev-vdW-DF2, so their agreement shows little. RPBE has no dispersion, so it binds large fragments too weakly, to the slab and to each other. A star marks what is adsorbed. Energies are electronic, with no zero-point energy unless they say so. PET-MAD ran with D3 dispersion. The slab is Ir96, with its lowest 64 atoms held, in a cell of 1.03 nm² by 30 Å, with a dipole correction. Its k-mesh is 2×2 shifted for structures and 3×3 shifted for energies, which are extrapolated from a Gaussian smearing of 0.2 eV. Each energy had a search for lower electronic states. rev-vdW-DF2's also tested for a magnet, and the other methods have spin only where it found one. In a bond or a structure the slab's atoms are marked (s) and the layer's (l), and z is from the slab's highest atom under the layer alone. Atoms count as bonded within 1.22 times the sum of their covalent radii plus 0.1 Å, and hollows of different stacking aren't told apart. Wavenumbers are with the slab held still, so by the reduced mass the stretch of a bond to one of its atoms is too low, by up to about half where that atom is much the lighter. The layer is held still too, so the stretch of a heavy atom's bond to one of its light atoms can be several times too low. The layer's copies are spectators, and whatever the equation names is added to them. Every structure has that same count, which stay whole on the slab but are arranged anew, and its energy is taken against the layer alone, as its own search arranged it, which needn't be the lowest way. What is added can squeeze the spectators into the rest of a small cell, which can cost more than on a wide face at this coverage. Only a metal atom that is added, bare or in a complex, may bond to spectators, and not if one of its ligands is their like. Any other bond to one counts as another species, and so as another step. Whether such a layer would form, or last at a process's temperature, isn't tested here. Each reactant and product is at its lowest found, in a cell of its own with the whole layer.", "the_layer_alone_in_rev-vdW-DF2": {"copies_by_their_bonds": {"Cl to 1 Ir": 4, "Cl to 3 Ir": 4}}, "search": "The learned potential PET-MAD began 18 scans and 40 guesses with the bonds half made, tried tops in 112 further arrangements of the spectators, and refined the lowest. DFT tried 3 of its lowest paths, and a lower one may exist. Moves between sites, of the spectators too, are taken to be faster than the step.", "known_errors": ["Against 15 barriers of small molecules on Ru, Rh, Ir and NiAl, derived from measurements (three are those of functionals that match molecular beams, one of them RPBE), the mean absolute error was 0.41 eV (46% of the mean size) in rev-vdW-DF2, 0.50 (55%) in r²SCAN+rVV10, 0.35 (39%) in optB88-vdW and 0.16 (18%) in RPBE. On average rev-vdW-DF2 put the 7 from the gas 0.56 eV (77%) too low, the 5 splittings on the surface 0.29 eV (31%) too low and the 3 recombinations 0.28 eV (22%) too high. In rev-vdW-DF2, 29 differences between them of over 0.2 eV (0.87 on average) were 58% off, and 86% had the right sign. So rev-vdW-DF2 missed our pass mark (0.2 eV and 25%, with differences under 50% off and 85% right in sign). RPBE met it. Trends between faces are barely tested. No measured case had a halogen, a precursor or a large ligand, or was on Mo or a silicide.", "That check is of clean faces. Among spectators only two values were checked, water's binding among O on Ru and CO's barrier to burning among O on Rh (with 0.44 of a layer, against the measured 0.5), and the mean absolute error was 0.18 eV (20% of the mean size) in rev-vdW-DF2, 0.33 (37%) in r²SCAN+rVV10, 0.18 (21%) in optB88-vdW and 0.27 (30%) in RPBE. These are too few for a pass.", "A lower arrangement may exist. A fragment that is no step's reactant has seldom had such a start.", "Of 161 random states and tops on covered faces, a search twice as long from another seed found one lower by over 0.1 eV for 29 (18%), by 1.12 eV at most, and only a higher one for 25. It found one for 1 of the 2 that had none.", "In 14 random cases with no spin in the narrower cells, VASP's r²SCAN+rVV10 gave the saddles' heights over their two ends within 0.008 eV of this program's on average (1.0% of their mean size), and 0.04 eV at worst."], "outcome": "The top is a saddle that was converged on DFT's forces, with a negative curvature along its mode. DFT relaxations from its two sides gave the structures before and after it. Those could stop at 0.05 eV/Å, so either may be a shelf and no true minimum.", "top_above_the_reactants_eV": {"covered": {"rev-vdW-DF2": 1.37, "r²SCAN+rVV10": 1.66, "optB88-vdW": 1.46, "RPBE": 1.42, "range": "0.29 eV, 20% of their mean size (0.29 eV without RPBE)"}, "clean": {"rev-vdW-DF2": 1.34, "r²SCAN+rVV10": 1.52, "optB88-vdW": 1.25, "RPBE": 1.1}}, "top_above_the_products_eV": {"covered": {"rev-vdW-DF2": 0.42, "r²SCAN+rVV10": 0.5, "optB88-vdW": 0.5, "RPBE": 0.96, "range": "0.54 eV, 91% of their mean size (0.08 eV without RPBE)"}, "clean": {"rev-vdW-DF2": 0.07, "r²SCAN+rVV10": 0.14, "optB88-vdW": 0.03, "RPBE": -0.15}}, "reaction_energy_eV": {"covered": {"rev-vdW-DF2": 0.95, "r²SCAN+rVV10": 1.16, "optB88-vdW": 0.96, "RPBE": 0.46, "range": "0.70 eV, 79% of their mean size (0.21 eV without RPBE)", "signs": "agree"}, "clean": {"rev-vdW-DF2": 1.27, "r²SCAN+rVV10": 1.38, "optB88-vdW": 1.22, "RPBE": 1.25}}, "rise_of_the_top_from_the_clean_face_eV": {"rev-vdW-DF2": 1.03, "r²SCAN+rVV10": 1.26, "optB88-vdW": 1.03, "RPBE": 1.74, "range": "0.71 eV, 56% of their mean size (0.23 eV without RPBE)", "signs": "agree"}, "rates": {"about": "By transition-state theory, at kT/h over the highest in free energy of the top and the two sides, with no tunnelling, diffusion or count of equivalent paths. Where two fragments meet, a constant is per site, and is to be multiplied by both coverages. The adsorbate's atoms vibrate harmonically on a rigid slab, with imaginary modes and those under 50 cm⁻¹ raised to that, which understates the entropy of what is loosely bound. They leave out the layer's own vibrations and the entropy of its arrangements.", "°C": [200, 300, 400], "forward": {"rev-vdW-DF2_zero_point_change_to_the_top_eV": -0.18, "rev-vdW-DF2_prefactor_over_the_top_at_300_°C_per_s": "5.3e+12", "log10_rate_constant_per_s": {"rev-vdW-DF2": [0.0, 2.2, 3.8], "r²SCAN+rVV10": [-3.0, -0.2, 1.7], "optB88-vdW": [-1.0, 1.5, 3.2], "RPBE": [-0.5, 1.9, 3.5], "range": [3.0, 2.4, 2.1], "range_without_RPBE": [3.0, 2.4, 2.1]}}, "backward": {"rev-vdW-DF2_zero_point_change_to_the_top_eV": -0.05, "rev-vdW-DF2_prefactor_over_the_top_at_300_°C_per_s": "4.5e+11", "log10_rate_constant_per_s": {"rev-vdW-DF2": [7.7, 8.4, 8.8], "r²SCAN+rVV10": [6.9, 7.7, 8.3], "optB88-vdW": [6.9, 7.7, 8.2], "RPBE": [2.0, 3.6, 4.8], "range": [5.7, 4.8, 4.0], "range_without_RPBE": [0.8, 0.7, 0.6]}}}, "in_rev-vdW-DF2": {"apart": {"CH3CH2OH*": "O to 1 Ir", "Cl*": "Cl to 2 Ir", "CH3CH2O*": "O to 1 Ir", "HCl*": "it lies clear of the slab"}, "along_the_path": {"before": {"eV_against_the_top_on_the_structures_mesh": -0.29, "parting_O8–H9_Å": 1.0, "forming_H9–Cl10_Å": 2.01, "bonded": "O to 1 Ir; Cl to 2 Ir"}, "top": {"eV_against_the_top_on_the_structures_mesh": 0.0, "parting_O8–H9_Å": 1.28, "forming_H9–Cl10_Å": 1.49, "bonded": "O to 1 Ir"}, "after": {"eV_against_the_top_on_the_structures_mesh": -0.04, "parting_O8–H9_Å": 1.66, "forming_H9–Cl10_Å": 1.34, "bonded": "O to 1 Ir"}}, "at_the_top": {"bonds_to_the_slab_Å": {"O8–Ir(s)": [2.05]}, "own_bonds_Å": {"C1–C5": 1.52, "C5–O8": 1.44, "H9–Cl10": 1.49}, "bader_charge_e": -0.44, "bader_charges_e": {"C1": 0.03, "C5": 0.45, "O8": -0.97, "Cl10": -0.52}, "work_function_eV": {"the_layer_alone": 6.01, "with_it": 6.02}, "wavenumbers_cm-1": "367i 55 86 90 96 146 189 211 250 292 443 670 791 856 896 995 1069 1092 1188 1238 1307 1352 1396 1423 1442 2725 2924 2958 3025 3038", "to_the_nearest_spectators_Å": ["O8–Cl(l) 2.92", "H6–Cl(l) 2.99", "Cl10–Cl(l) 3.24"], "structure_Å": "C1 0.00 0.00 4.20; H2 0.76 -0.79 4.26; H3 -0.90 -0.33 4.75; H4 0.39 0.91 4.68; C5 -0.34 0.33 2.76; H6 0.57 0.69 2.23; H7 -1.09 1.14 2.71; O8 -0.82 -0.84 2.06; H9 -1.75 -1.43 2.70; Cl10 -2.84 -2.14 3.45; Ir(s) -0.83 -0.92 0.01; Cl(l) 1.82 -2.08 2.03; Cl(l) 3.46 1.46 2.31; Cl(l) -0.93 -4.19 1.82"}}, "notes": ["HCl* is bound differently on the clean face (Cl to 1 Ir), so the two faces' values are of unlike states.", "Where a top lies below the reactants or the products, the barrier is only the rise to the higher of those."], "run_times": ["a search for a fragment's layers with the learned potential PET-MAD (112 atoms): 2,053 s on 16 vCPUs (AMD EPYC).", "anneals by molecular dynamics, and relaxations with a learned potential, and not DFT (104 atoms): 101 s on one shared H100.", "relaxations with a learned potential, and not DFT (104 atoms): 1 s on one shared H100.", "rev-vdW-DF2 relaxation of a slab in our DFT code, 5 runs (104 atoms): 65 to 192 s each on 16 vCPUs (AMD EPYC).", "rev-vdW-DF2 single point on a slab in our DFT code, with a search for lower electronic states, 4 runs (104 to 114 atoms): 75 to 780 s each on 16 vCPUs (AMD EPYC, Intel Xeon).", "a search for a fragment's poses with the learned potential PET-MAD (105 atoms): 680 s on 16 vCPUs (AMD EPYC).", "a search for a step's saddles with the learned potential PET-MAD, 2 runs (106 to 114 atoms): 2,645 to 3,746 s each on 16 vCPUs (AMD EPYC).", "a search for a fragment's poses among spectators with the learned potential PET-MAD (113 atoms): 666 s on 16 vCPUs (AMD EPYC).", "rev-vdW-DF2 search for a saddle and its ends in our DFT code, with the learned potential PET-MAD choosing the steps (114 atoms): 1,408 s on 16 vCPUs (AMD EPYC).", "r²SCAN+rVV10 single point on a slab in our DFT code, with a search for lower electronic states, 2 runs (104 to 114 atoms): 359 to 579 s each on 16 vCPUs (AMD EPYC, Intel Xeon).", "optB88-vdW single point on a slab in our DFT code, with a search for lower electronic states, 2 runs (104 to 114 atoms): 101 to 122 s each on 16 vCPUs (AMD EPYC, Intel Xeon).", "RPBE single point on a slab in our DFT code, with a search for lower electronic states, 2 runs (104 to 114 atoms): 64 to 145 s each on 16 vCPUs (AMD EPYC, Intel Xeon).", "rev-vdW-DF2 force constants of an adsorbate by finite differences in our DFT code, 2 runs (114 atoms): 778 to 1,659 s each on 16 vCPUs (AMD EPYC, Intel Xeon)."]}